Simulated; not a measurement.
{"formula": "Sc3Fe4Ge2Si2", "space_group": "Immm", "property": "altermagnetism and spin splitting", "method": {"name": "r²SCAN", "program": "dft", "known_error": "Its classing of a given order agreed with a second analysis for all 137 antiferromagnets in our tests, so it is as sure as the calculated order and structure."}, "notes": ["The remaining notes are on the crystal's structure and ground state.", "r²SCAN puts the magnetic metals Cr, Fe and Co too low in energy beside many of their compounds, so one that has been made can seem unstable, most of all where that element is among its competing phases.", "r²SCAN can give a metal moments that are too large, or that the real one lacks, and can choose the wrong order."], "caution": "The crystal's structure or ground state is in some doubt; see the notes after the results.", "values": {"is_altermagnet": false, "largest_spin_moment_within_a_sphere_μB": 2.43, "best_other_order_less_best_altermagnet_meV_per_magnetic_atom": -127}, "structure": {"cell": {"a": 3.96, "b": 6.625, "c": 12.831}, "sites": [["Sc", "2a", 0, 0, 0], ["Sc", "4j", 0.5, 0, 0.3749], ["Fe", "8l", 0, 0.3176, 0.3193], ["Ge", "4h", 0, 0.1977, 0.5], ["Si", "4i", 0, 0, 0.2245]], "relaxed_in": "r²SCAN", "starting_structure": "a calculated one from the Open Quantum Materials Database"}, "ground_state": {"method": "r²SCAN", "program": "dft", "energy_above_hull_meV_per_atom": 23, "magnetic_order": "antiferromagnetic"}, "notes_on_the_results": {"notes": ["In the calculated order, spins are parallel out to 2.42 Å, and opposed in half of the Fe–Fe pairs at 2.81 Å and in all at 3.96 Å. The real crystal's pattern can be another.", "It isn't an altermagnet, since a translation takes one spin's atoms to the other's, which makes the two spins' bands the same at every k-point. Of the orders that were searched, the best altermagnet lies 127 meV per Fe higher. That compares the best order of each sort on the structure and k-points of the search's rougher runs, and so leaves out what each gains by relaxing.", "The remaining notes are on the crystal's structure and ground state.", "In its magnetic order, a distortion shifts atoms by up to 0.02 Å, which is averaged out in the structure that is given."]}}